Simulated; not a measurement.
{"step": "C2H2* → 2 CH*", "covered_by": "N*, 8 in the cell, or 5.5 a nm²", "face": "θ-CuAl₂(001)", "about": "Part of a network of reactions for the thermal atomic layer deposition of CuAl2 on itself. The slab was cut from the crystal at rev-vdW-DF2's lattice (a = 6.044, c = 4.870 Å), and is 7.1 Å thick, with its lowest 55% of atoms held and Al outermost. In rev-vdW-DF2 it had the lowest surface energy of 29 endings of 9 low-index faces that aren't polar, each in its smallest cell, at chemical potentials midway between those of the film's equilibria with its two neighbouring solids. In rev-vdW-DF2's tests of this slab with Cl, CO and an adatom, a finer k-mesh than the energies' moved an energy of adsorption by up to 0.07 eV (5.8%), a wider cell (where the site was the same) by 0.02 eV (1.8%), and more held layers by 0.10 eV (8.0%), where the percentages are of those energies' mean size. The film is taken to be this form of the crystal, though it may grow in another, or be amorphous.", "method": "Plane-wave PAW DFT in our DFT code. rev-vdW-DF2 made the structures and vibrations, from starts that learned potentials proposed, and r²SCAN+rVV10, optB88-vdW and RPBE are single points on those structures. optB88-vdW is close kin to rev-vdW-DF2, so their agreement shows little. RPBE has no dispersion, so it binds large fragments too weakly, to the slab and to each other. A star marks what is adsorbed. Energies are electronic, with no zero-point energy unless they say so. PET-MAD ran with D3 dispersion. The slab is Al64Cu24, with its lowest 48 atoms held, in a cell of 1.46 nm² by 22.5 Å, with a dipole correction. Its k-mesh is 3×3 for structures and 3×3 for energies, which are extrapolated from a Gaussian smearing of 0.2 eV. Each energy had a search for lower electronic states. rev-vdW-DF2's also tested for a magnet, and the other methods have spin only where it found one. In a bond or a structure the slab's atoms are marked (s) and the layer's (l), and z is from the slab's highest atom under the layer alone. Atoms count as bonded within 1.22 times the sum of their covalent radii plus 0.1 Å, and hollows of different stacking aren't told apart. Wavenumbers are with the slab held still, so by the reduced mass the stretch of a bond to one of its atoms is too low, by up to about half where that atom is much the lighter. The layer is held still too, so the stretch of a heavy atom's bond to one of its light atoms can be several times too low. The layer's copies are spectators, and whatever the equation names is added to them. Every structure has that same count, which stay whole on the slab but are arranged anew, and its energy is taken against the layer alone, as its own search arranged it, which needn't be the lowest way. What is added can squeeze the spectators into the rest of a small cell, which can cost more than on a wide face at this coverage. Only a metal atom that is added, bare or in a complex, may bond to spectators, and not if one of its ligands is their like. Any other bond to one counts as another species, and so as another step. Whether such a layer would form, or last at a process's temperature, isn't tested here. Each reactant and product is at its lowest found, in a cell of its own with the whole layer.", "the_layer_alone_in_rev-vdW-DF2": {"copies_by_their_bonds": {"N to 3 Al": 8}, "it_rebuilds_the_face": "It moves atoms of the slab by up to about 0.9 Å."}, "search": "The learned potential PET-MAD began 18 scans and 40 guesses with the bonds half made, tried tops in 112 further arrangements of the spectators, and refined the lowest. DFT tried 3 of its lowest paths, and a lower one may exist. Moves between sites, of the spectators too, are taken to be faster than the step.", "known_errors": ["Against 15 barriers of small molecules on Ru, Rh, Ir and NiAl, derived from measurements (three are those of functionals that match molecular beams, one of them RPBE), the mean absolute error was 0.41 eV (46% of the mean size) in rev-vdW-DF2, 0.50 (55%) in r²SCAN+rVV10, 0.35 (39%) in optB88-vdW and 0.16 (18%) in RPBE. On average rev-vdW-DF2 put the 7 from the gas 0.56 eV (77%) too low, the 5 splittings on the surface 0.29 eV (31%) too low and the 3 recombinations 0.28 eV (22%) too high. In rev-vdW-DF2, 29 differences between them of over 0.2 eV (0.87 on average) were 58% off, and 86% had the right sign. So rev-vdW-DF2 missed our pass mark (0.2 eV and 25%, with differences under 50% off and 85% right in sign). RPBE met it. Trends between faces are barely tested. No measured case had a halogen, a precursor or a large ligand, or was on Mo or a silicide.", "That check is of clean faces. Among spectators only two values were checked, water's binding among O on Ru and CO's barrier to burning among O on Rh (with 0.44 of a layer, against the measured 0.5), and the mean absolute error was 0.18 eV (20% of the mean size) in rev-vdW-DF2, 0.33 (37%) in r²SCAN+rVV10, 0.18 (21%) in optB88-vdW and 0.27 (30%) in RPBE. These are too few for a pass.", "A lower arrangement may exist. A fragment that is no step's reactant has seldom had such a start.", "Of 161 random states and tops on covered faces, a search twice as long from another seed found one lower by over 0.1 eV for 29 (18%), by 1.12 eV at most, and only a higher one for 25. It found one for 1 of the 2 that had none.", "In 14 random cases with no spin in the narrower cells, VASP's r²SCAN+rVV10 gave the saddles' heights over their two ends within 0.008 eV of this program's on average (1.0% of their mean size), and 0.04 eV at worst."], "outcome": "The top is a saddle that was converged on DFT's forces, with a negative curvature along its mode. DFT relaxations from its two sides gave the structures before and after it. Those could stop at 0.05 eV/Å, so either may be a shelf and no true minimum.", "top_above_the_reactants_eV": {"covered": {"rev-vdW-DF2": 1.05, "r²SCAN+rVV10": 1.01, "optB88-vdW": 1.07, "RPBE": 1.14, "range": "0.13 eV, 12% of their mean size (0.06 eV without RPBE)"}, "clean": {"rev-vdW-DF2": 1.23, "r²SCAN+rVV10": 1.29, "optB88-vdW": 1.19, "RPBE": 1.34}}, "top_above_the_free_molecule_eV": {"covered": {"rev-vdW-DF2": -1.15, "r²SCAN+rVV10": -1.38, "optB88-vdW": -1.27, "RPBE": -0.25, "range": "1.13 eV, 112% of their mean size (0.23 eV without RPBE)", "signs": "agree"}, "clean": {"rev-vdW-DF2": -0.99, "r²SCAN+rVV10": -1.18, "optB88-vdW": -1.06, "RPBE": -0.4}}, "top_above_the_products_eV": {"covered": {"rev-vdW-DF2": 2.26, "r²SCAN+rVV10": 2.07, "optB88-vdW": 2.62, "RPBE": 1.83, "range": "0.79 eV, 36% of their mean size (0.55 eV without RPBE)"}, "clean": {"rev-vdW-DF2": 2.03, "r²SCAN+rVV10": 2.12, "optB88-vdW": 2.1, "RPBE": 2.18}}, "reaction_energy_eV": {"covered": {"rev-vdW-DF2": -1.21, "r²SCAN+rVV10": -1.06, "optB88-vdW": -1.55, "RPBE": -0.69, "range": "0.86 eV, 76% of their mean size (0.49 eV without RPBE)", "signs": "agree"}, "clean": {"rev-vdW-DF2": -0.8, "r²SCAN+rVV10": -0.84, "optB88-vdW": -0.92, "RPBE": -0.84}}, "rise_of_the_top_from_the_clean_face_eV": {"rev-vdW-DF2": -0.15, "r²SCAN+rVV10": -0.2, "optB88-vdW": -0.21, "RPBE": 0.15, "range": "0.36 eV, 203% of their mean size (0.06 eV without RPBE)", "signs": "differ, but only by RPBE's"}, "rates": {"about": "By transition-state theory, at kT/h over the highest in free energy of the top and the two sides, with no tunnelling, diffusion or count of equivalent paths. Where two fragments meet, a constant is per site, and is to be multiplied by both coverages. The adsorbate's atoms vibrate harmonically on a rigid slab, with imaginary modes and those under 50 cm⁻¹ raised to that, which understates the entropy of what is loosely bound. They leave out the layer's own vibrations and the entropy of its arrangements.", "°C": [200, 300, 400], "forward": {"rev-vdW-DF2_zero_point_change_to_the_top_eV": -0.08, "rev-vdW-DF2_prefactor_over_the_top_at_300_°C_per_s": "5.2e+12", "log10_rate_constant_per_s": {"rev-vdW-DF2": [2.4, 4.2, 5.5], "r²SCAN+rVV10": [2.8, 4.6, 5.8], "optB88-vdW": [2.2, 4.0, 5.4], "RPBE": [1.4, 3.4, 4.8], "range": [1.4, 1.2, 1.0], "range_without_RPBE": [0.6, 0.6, 0.4]}}, "backward": {"rev-vdW-DF2_zero_point_change_to_the_top_eV": -0.02, "rev-vdW-DF2_prefactor_over_the_top_at_300_°C_per_s": "1.1e+13", "log10_rate_constant_per_s": {"rev-vdW-DF2": [-10.8, -6.6, -3.7], "r²SCAN+rVV10": [-8.8, -5.0, -2.3], "optB88-vdW": [-14.7, -9.8, -6.4], "RPBE": [-6.3, -2.9, -0.5], "range": [8.4, 6.9, 5.9], "range_without_RPBE": [5.9, 4.8, 4.1]}}, "from_the_gas": {"about": "Of an ideal gas that is trapped at every collision, and then either leaves or takes this step, on 15 sites a nm². It assumes a free way to where the path begins, which may be a ready hole in the layer, so the real chance may be orders of magnitude lower.", "collisions_per_site_and_s_at_10_Pa": [16000.0, 14000.0, 13000.0], "log10_chance_per_collision_if_the_way_in_is_free": {"rev-vdW-DF2": [0.0, 0.0, 0.0], "r²SCAN+rVV10": [0.0, 0.0, 0.0], "optB88-vdW": [0.0, 0.0, 0.0], "RPBE": [-1.2, -1.6, -1.9], "range": [1.2, 1.6, 1.9], "range_without_RPBE": [0.0, 0.0, 0.0]}}}, "in_rev-vdW-DF2": {"apart": {"C2H2*": "C to 2 Al; C to 1 Al", "CH*": "C to 3 Al"}, "along_the_path": {"before": {"eV_against_the_top_on_the_structures_mesh": -0.72, "parting_C1–C3_Å": 1.54, "bonded": "C to 2 Al and 1 Cu; C to 2 Al"}, "top": {"eV_against_the_top_on_the_structures_mesh": 0.0, "parting_C1–C3_Å": 2.19, "bonded": "C to 2 Al and 1 Cu; C to 3 Al"}, "after": {"eV_against_the_top_on_the_structures_mesh": -1.59, "parting_C1–C3_Å": 3.43, "bonded": "C to 3 Al and 1 Cu; C to 3 Al"}}, "at_the_top": {"bonds_to_the_slab_Å": {"C1–Al(s)": [1.97, 1.99], "C1–Cu(s)": [2.05], "C3–Al(s)": [1.99, 2.06, 2.19]}, "own_bonds_Å": {"C1–H2": 1.11, "C3–H4": 1.1}, "bader_charge_e": -2.98, "bader_charges_e": {"C1": -1.36, "H2": 0.04, "C3": -1.7, "H4": 0.04}, "work_function_eV": {"the_layer_alone": 4.95, "with_it": 4.57}, "wavenumbers_cm-1": "342i 220 384 431 495 649 736 744 823 881 2890 2970", "to_the_nearest_spectators_Å": ["C1–N(l) 3.23", "C1–N(l) 3.39", "C3–N(l) 3.75"], "structure_Å": "C1 0.00 0.00 0.25; H2 -0.45 0.08 1.26; C3 1.98 0.85 0.65; H4 2.05 0.56 1.71; Cu(s) -0.98 0.27 -1.54; Al(s) 0.02 -1.87 -0.36; Al(s) 0.35 1.94 0.03; Al(s) 2.72 -0.44 -0.67; Al(s) 3.51 2.24 -0.09; N(l) -1.09 3.03 0.51; N(l) -0.76 -3.29 0.51; N(l) 5.20 2.77 0.50"}}, "doubts": ["The barrier to getting through the layer from the gas has no estimate here, and may be what limits this step.", "Some of these results are doubtful; see the notes after them."], "notes_on_the_results": {"doubts": ["C2H2*, with the layer, moves an atom of the slab by about 1.44 Å, so it doesn't simply lie on the face as that was cut.", "In rev-vdW-DF2 1 of 5 starts of C2H2* didn't stay as they were. The lowest of those moved an atom of the surface by 1.8 Å, 0.09 eV above the given state.", "CH*, with the layer, moves an atom of the slab by about 1.45 Å, so it doesn't simply lie on the face as that was cut.", "The top, with the layer, moves an atom of the slab by about 1.48 Å, so it doesn't simply lie on the face as that was cut.", "The clean face's top moves distant atoms of the slab by up to 0.48 Å, so its energy may include a change of the face itself."]}, "run_times": ["a search for a fragment's layers with the learned potential PET-MAD (112 atoms): 2,345 s on 16 vCPUs (AMD EPYC).", "anneals by molecular dynamics, and relaxations with a learned potential, and not DFT (96 atoms): 102 s on one shared H100.", "relaxations with a learned potential, and not DFT (96 atoms): 1 s on one shared H100.", "rev-vdW-DF2 relaxation of a slab in our DFT code, 5 runs (96 atoms): 65 to 96 s each on 16 vCPUs (AMD EPYC).", "rev-vdW-DF2 single point on a slab in our DFT code, with a search for lower electronic states, 3 runs (96 to 100 atoms): 56 to 277 s each on 16 vCPUs (AMD EPYC).", "a search for a fragment's poses with the learned potential PET-MAD (92 atoms): 140 s on 16 vCPUs (AMD EPYC).", "a search for a step's saddles with the learned potential PET-MAD, 2 runs (92 to 100 atoms): 380 to 1,088 s each on 16 vCPUs (AMD EPYC).", "a search for a fragment's poses among spectators with the learned potential PET-MAD (100 atoms): 461 s on 16 vCPUs (AMD EPYC).", "rev-vdW-DF2 search for a saddle and its ends in our DFT code, with the learned potential PET-MAD choosing the steps (100 atoms): 1,133 s on 16 vCPUs (AMD EPYC).", "r²SCAN+rVV10 single point on a slab in our DFT code, with a search for lower electronic states, 2 runs (96 to 100 atoms): 107 to 255 s each on 16 vCPUs (AMD EPYC).", "optB88-vdW single point on a slab in our DFT code, with a search for lower electronic states, 2 runs (96 to 100 atoms): 40 s each on 16 vCPUs (AMD EPYC).", "RPBE single point on a slab in our DFT code, with a search for lower electronic states, 2 runs (96 to 100 atoms): 28 to 37 s each on 16 vCPUs (AMD EPYC).", "rev-vdW-DF2 force constants of an adsorbate by finite differences in our DFT code (100 atoms): 743 s on 16 vCPUs (AMD EPYC)."]}